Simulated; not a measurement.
{"formula": "C10H10Cl2N2Si", "space_group": "P-1", "property": "Bader charges", "method": {"name": "r²SCAN+rVV10, with Bader's analysis of the density", "program": "our DFT code", "known_error": "In our tests on over 100 crystals, our DFT code's and VASP's mean charges of an element differed by 0.01 e in the median, and by about 0.3 e at most, in perchlorates, where our DFT code's match a calculation with all the electrons."}, "notes": ["Sites are numbered by element in the order of the structure's list, and are given only where an element's atoms differ by 0.05 e or more.", "A Bader charge is not an oxidation state: in a salt it's usually smaller, and in an alloy it also counts how the atoms share the space.", "Our own script averages the atoms' charges, and gives any maximum of the density on a bond between two like atoms of a non-metal or metalloid to those atoms.", "The remaining notes are on the crystal's structure and ground state.", "In a crystal of molecules, the gap in r²SCAN+rVV10 was typically 35 to 45% narrower than by G₀W₀ in our tests."], "values": {"mean_charges_e": {"N": -1.51, "H": -0.04, "Si": 2.95, "C": 0.2, "Cl": -0.78}, "charges_of_unlike_sites_e": {"H1": 0.1, "H2": 0.14, "H3": 0.13, "H4": 0.13, "H5": 0.11, "H6": 0.12, "H7": -0.69, "H8": 0.11, "H9": -0.7, "H10": 0.13, "C1": 0.51, "C2": 0.51, "C3": 0.01, "C4": 0.0, "C5": 0.51, "C6": 0.01, "C7": -0.02, "C8": -0.01, "C9": 0.0, "C10": 0.51}, "mean_basin_volumes_Å3": {"N": 11.7, "H": 6.9, "Si": 4.0, "C": 10.2, "Cl": 33.4}}, "structure": {"cell": {"a": 7.209, "b": 7.451, "c": 11.407, "alpha": 77.79, "beta": 78.04, "gamma": 64.4}, "sites": [["N", "2i", 0.1365, 0.2532, 0.3419], ["N", "2i", 0.3073, 0.2916, 0.1293], ["H", "2i", 0.051, 0.2333, 0.9038], ["H", "2i", 0.1467, 0.7563, 0.8889], ["H", "2i", 0.1521, 0.0592, 0.5009], ["H", "2i", 0.1888, 0.7116, 0.4004], ["H", "2i", 0.228, 0.2826, 0.7233], ["H", "2i", 0.3813, 0.3747, 0.5156], ["H", "2i", 0.4131, 0.9128, 0.37], ["H", "2i", 0.4455, 0.4371, 0.8396], ["H", "2i", 0.4302, 0.0481, 0.8284], ["H", "2i", 0.4553, 0.8558, 0.9975], ["Si", "2i", 0.3891, 0.064, 0.2587], ["C", "2i", 0.0367, 0.4339, 0.279], ["C", "2i", 0.0588, 0.2044, 0.4547], ["C", "2i", 0.0804, 0.6313, 0.0723], ["C", "2i", 0.1294, 0.6659, 0.4916], ["C", "2i", 0.1412, 0.4595, 0.1566], ["C", "2i", 0.15, 0.4277, 0.6719], ["C", "2i", 0.1906, 0.6248, 0.9568], ["C", "2i", 0.2353, 0.4801, 0.5561], ["C", "2i", 0.3564, 0.4476, 0.9288], ["C", "2i", 0.4124, 0.2837, 0.0182], ["Cl", "2i", 0.1819, 0.9507, 0.1955], ["Cl", "2i", 0.4255, 0.8009, 0.6812]], "relaxed_in": "r²SCAN+rVV10", "starting_structure": "a measured one from the Crystallography Open Database"}, "ground_state": {"method": "r²SCAN+rVV10", "program": "our DFT code", "energy_above_hull_meV_per_atom": 249, "magnetic_order": "none"}, "run_times": {"this_property": ["Our DFT code, r²SCAN+rVV10 single point with Bader charges (50 atoms, 75 k-points): 34 s on 16 vCPUs (AMD EPYC)."]}}